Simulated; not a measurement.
{"formula": "K3Ag2NiCl8", "space_group": "P-3m1", "property": "relaxed structure and formation energy", "method": {"name": "r²SCAN+U+rVV10 (U = 2.4 eV on Ni)", "program": "dft", "known_error": "On oxides and halides with a U in our tests, it missed measured formation enthalpies by 0.03 eV per atom and volumes by 2% on average. Its competing phases and elements may have used any of our builds. Put on one zero, their energies agreed within 0.13 meV per atom in nine of ten, but about one magnetic run in fifty ended in another state."}, "notes": ["A learned potential took the relaxation's first steps, and DFT finished it. No distortion of lower symmetry was looked for, except any that an order of spins or orbitals brings, so the crystal may be unstable against one.", "The hull is built from a list of measured and predicted phases of these elements, in the same method. Most of those were relaxed by a learned potential and then loosely by DFT, which in a few left the potential's cell as it was.", "The energies of the metals with a U, and of O₂, F₂ and Cl₂, each have a shift that is fitted to measured formation enthalpies.", "The states at the Fermi level are averaged over about 0.1 eV.", "A label such as K1 counts that element's sites, in the structure's order.", "The formation energy is relative to bcc K, fcc Ag, Ni's fitted energy and Cl₂'s fitted energy.", "Our list of phases has no other structure of this formula, so none was compared.", "r²SCAN+U+rVV10 can choose the wrong magnetic order, or give one to a crystal that really has none."], "caution": "Some of these results are doubtful; see the notes after them.", "values": {"formation_energy_eV_per_atom": -1.293, "energy_above_hull_meV_per_atom": 110, "band_gap_eV": 0.0, "states_at_fermi_level_per_eV_per_atom": 0.15, "unenhanced_sommerfeld_coefficient_mJ_per_K2_per_mol_of_atoms": 0.36, "density_g_per_cm3": 3.06, "volume_Å3_per_atom": 26.21, "magnetic_order": "ferromagnetic", "kind_of_order_is_decided_in_this_method": false, "net_moment_μB_per_formula_unit": 1.0, "dimensions_of_bonding": 3, "is_polar": false, "nearest_neighbours_Å": {"Ni–Cl": 2.36, "Ag–Cl": 2.37, "K–Cl": 2.94}, "neighbours": {"K1": "12 Cl (6 at 3.71 and 6 at 3.96 Å) [KCl₁₂ icosahedron]", "K2": "10 Cl (1 at 2.94, 3 at 3.17 and 6 at 3.41 Å)", "Ag": "4 Cl (1 at 2.37 and 3 at 2.54 Å) [AgCl₄, with angles of 87 and 127°]", "Ni": "6 Cl at 2.36 Å [NiCl₆ octahedron, angles 87 to 93°]", "Cl1": "1 Ag at 2.37 Å and 4 K (1 at 2.94 and 3 at 3.96 Å)", "Cl2": "1 Ni at 2.36 Å, 1 Ag at 2.54 Å (Ni–Cl–Ag 180°) and 4 K (1 at 3.17, 2 at 3.41 and 1 at 3.71 Å)"}, "shortest_distances_of_other_pairs_Å": {"K–Ag": 3.97}, "lowest_mixture_of_other_formulas": [{"formula": "KAgCl3", "space_group": "Pnma", "share_of_atoms": 0.357, "formation_energy_eV_per_atom": -1.258, "structure_is_from": "Alexandria"}, {"formula": "KNiCl3", "space_group": "Pnma", "share_of_atoms": 0.357, "formation_energy_eV_per_atom": -1.532, "structure_is_by_analogy": true}, {"formula": "AgCl", "space_group": "Fm-3m", "share_of_atoms": 0.143, "formation_energy_eV_per_atom": -0.617, "structure_is_from": "the Materials Project"}, {"formula": "KCl", "space_group": "Fm-3m", "share_of_atoms": 0.143, "formation_energy_eV_per_atom": -2.232, "structure_is_from": "the Materials Project"}], "energy_above_that_mixture_meV_per_atom": 110}, "structure": {"cell": {"a": 6.757, "c": 9.28}, "sites": [["K", "1a", 0, 0, 0], ["K", "2d", "1/3", "2/3", 0.3924], ["Ag", "2d", "1/3", "2/3", 0.82], ["Ni", "1b", 0, 0, 0.5], ["Cl", "2d", "1/3", "2/3", 0.0755], ["Cl", "6i", 0.1599, 0.8401, 0.6548]], "relaxed_in": "r²SCAN+U+rVV10 (U = 2.4 eV on Ni)", "before_relaxation": {"source": "a calculated one from the Alexandria database", "space_group": "P-3m1", "cell": {"a": 6.939, "c": 9.395}, "sites": [["K", "1a", 0, 0, 0], ["K", "2d", "1/3", "2/3", 0.3844], ["Ag", "2d", "1/3", "2/3", 0.808], ["Ni", "1b", 0, 0, 0.5], ["Cl", "2d", "1/3", "2/3", 0.0633], ["Cl", "6i", 0.1568, 0.8432, 0.6491]]}}, "notes_on_the_results": {"notes": ["Through its 4 Cl, Ag shares corners with 3 Ni. Through its 6 Cl, Ni shares corners with 6 Ag. That count leaves out K.", "The KNiCl₃ in the mixture lies 2 meV per atom below a measured form, which is in space group P6_3cm (COD 2106118).", "The magnetic order is undecided, since the lowest states are too close to rank with confidence.", "Occupations of the d shells' natural orbitals, out of 1 for each spin, with U = 2.4 eV on Ni: Ni, majority 1.00 × 3, 0.96 × 2 and minority 1.00 × 3, 0.22 × 2.", "The electrons with a U may settle in several states, and this is the lowest that a search found in this cell.", "Its Fermi level lies about 0.3 eV below a gap of about 1.7 eV, with 1 hole between them for every 14 atoms.", "The crystal comes out as a metal with its U, which suits insulators: a U favours moments, and an order of charges or orbitals that would open a gap can be missed."]}, "run_times": {"relaxation_and_ground_state": ["The learned potential PET-OMat, first guess at the structure, which DFT may not use (14 atoms): 13 s on 4 vCPUs (Intel Xeon).", "r²SCAN+U+rVV10 single point, 6 runs (14 atoms): from 15 s (18 k-points, spin-polarised, light settings) to 34 s (72 k-points, spin-polarised, light settings) on 4 vCPUs (Intel Xeon), summing to 2.3 min.", "r²SCAN+U+rVV10 single point, 13 runs (spin-polarised, light settings): from 6 s (14 atoms, 72 k-points) to 2.3 min (56 atoms, 48 k-points) on 16 vCPUs, summing to 6.0 min.", "r²SCAN+U+rVV10 search for the lowest filling of the orbitals, 2 runs (14 atoms, 9 k-points, spin-polarised, light settings): 21 to 27 s each on 4 vCPUs (Intel Xeon).", "r²SCAN+U+rVV10 relaxation, 3 runs (spin-polarised): from 20 s (14 atoms, 288 k-points, 2 steps) to 38 s (28 atoms, 144 k-points, 2 steps) on 16 vCPUs (Intel Xeon), summing to 95 s.", "r²SCAN+U+rVV10 single point with band energies, 3 runs (14 atoms, 288 k-points, spin-polarised): from 11 s (bands at 50 k-points) to 45 s (bands at 103 k-points) on 16 vCPUs, summing to 82 s.", "Together these used 2.6 vCPU-hours."]}}